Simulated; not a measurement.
{"material": "ScAu on InP(001)", "family": "metallic compounds on III–V and II–VI semiconductors", "design": {"semiconductor": "InP", "face": "(001)", "contact": "ScAu"}, "name": "ScAu on InP(001)", "semiconductor": "InP", "semiconductor_face": "(001)", "contact": "ScAu", "contact_structure": "relaxed from COD 1510291", "contact_space_group": "Pm-3m", "spin": "none, so any magnetic order is left out", "terminating_element": null, "segregated_element": null, "method": "Periodic cells of alternating semiconductor and contact, each with two interfaces and its own orientation of the contact, which takes the strain. The learned potential PET-MAD chose each cell's endings and arrangement. Our DFT code then relaxed all but the semiconductor's middle in r²SCAN (PAW, 480 eV). A barrier joins r²SCAN's Fermi level to the bulk's HSE06 band edges through the electrostatic potential in that middle, with spin–orbit coupling in the valence edge. It and the interface energy are means of the cell's two interfaces. The interface energy is against the bulk semiconductor and the strained contact, whose strain energy is the learned potential's, at the chemical potentials given, which are in the middle of any range that is left free, and against the pure element for any added atoms. That with no reservoir has each cell at the potentials that favour it least, of those that the two crystals allow. A relaxation has settled once its forces are under 0.12 eV/Å and the next step promises under 0.03 eV, or once they are under 0.35 eV/Å and two steps have gained under 0.03 eV.", "check_against_measurements": {"summary": "This method failed its comparison with measurements on such contacts. Against 47 published barriers of cleanly laid contacts on III–V crystals, nearly all pure metals and two on an antimony-covered face, it was 0.30 eV off (root mean square), and 0.19 eV too low on average. The difference between two contacts on one crystal was 0.22 eV off, which is worse than the 0.17 eV of predicting none, though the difference between two semiconductors under one metal did beat that. These compounds, the ordered alloys and interface energies are unchecked. So these values are this method's, and aren't known to be a real contact's.", "properties": {}}, "notes": ["every interface is clean and at 0 K; the search lets the outer 3 to 4 Å of each crystal mix, which for a reactive metal can take up most or all of the contact, as that may be only 11 Å thick", "the search is short and can miss the lowest arrangement, and the barriers have no image lowering or band bending", "the k-mesh is shifted to leave out the zone's centre, so states at a band's very edge aren't sampled; a negative barrier means that the Fermi level lies in the band, and its size is rough", "VASP supplied the band edges' small steps from the k-mesh to the true extrema, and the spin–orbit shift"], "caution": "Some of these results are doubtful; see the notes after them.", "electron_barrier_eV": 0.12, "hole_barrier_eV": 1.21, "hse06_band_gap_eV": 1.34, "interface_energy_J_per_m2": -0.27, "interface_energy_with_no_reservoir_J_per_m2": 0.43, "values_are": "means over the cells", "cells_without_a_result": 0, "barrier_standard_error_eV": 0.1, "barrier_standard_error_is": "from these cells' scatter", "chemical_potentials_against_the_elements_eV": {"In": -0.38, "P": -0.38, "Sc": -0.88, "Au": -0.88}, "cells": [{"contact_face": "(100)", "contact_strains_percent": [-2.5, -2.5], "area_angstrom2": 87.1, "formula": "Au32In40P46Sc42", "electron_barrier_eV": -0.07, "hole_barrier_eV": 1.4, "interface_energy_J_per_m2": -0.35, "rough_electron_barriers_at_the_semiconductors_upper_and_lower_faces_from_the_field_in_its_middle_eV": [-0.18, 0.05], "k_mesh": [4, 4, 1], "largest_force_eV_per_angstrom": 0.063, "relaxation_settled": true, "thickest_mixed_layer_angstrom": 2.6, "contact_atoms": 74, "contact_atoms_over_3.6_angstrom_from_the_semiconductors": 48, "structure_from_the_learned_potential": {"lattice_angstrom": [[4.174, 8.349, 0.0], [-8.349, 4.174, 0.0], [0.809, -3.782, 41.627]], "species": ["Au", "Au", "Au", "Au", "Au", "Au", "Au", "Au", "Sc", "Sc", "Sc", "Sc", "Sc", "Sc", "Sc", "Sc", "P", "P", "P", "P", "P", "P", "In", "In", "In", "In", "In", "P", "P", "P", "P", "P", "In", "In", "In", "In", "In", "P", "P", "P", "P", "P", "In", "In", "In", "In", "In", "P", "P", "P", "P", "P", "In", "In", "In", "In", "In", "P", "P", "P", "P", "P", "In", "In", "In", "In", "In", "P", "P", "P", "P", "P", "In", "In", "In", "In", "In", "P", "P", "P", "P", "P", "In", "In", "In", "In", "In", "P", "P", "P", "P", "P", "In", "In", "In", "Sc", "Sc", "Sc", "In", "In", "P", "P", "P", "P", "P", "Sc", "Sc", "Sc", "Sc", "Sc", "Sc", "Sc", "Au", "Au", "Au", "Au", "Au", "Au", "Au", "Au", "Sc", "Sc", "Sc", "Sc", "Sc", "Sc", "Sc", "Sc", "Au", "Au", "Au", "Au", "Au", "Au", "Au", "Au", "Sc", "Sc", "Sc", "Sc", "Sc", "Sc", "Sc", "Sc", "Au", "Au", "Au", "Au", "Au", "Au", "Au", "Au", "Sc", "Sc", "Sc", "Sc", "Sc", "Sc", "Sc", "Sc"], "cartesian_positions_angstrom": [[-3.324, 11.524, -15.637], [-5.507, 7.24, -15.708], [-1.024, 5.198, -15.463], [0.979, 9.206, -15.526], [-0.126, 2.03, -15.569], [1.874, 6.191, -15.44], [-4.499, 4.175, -15.531], [-2.186, 8.267, -15.415], [-3.362, 6.165, -13.978], [-1.154, 10.419, -13.925], [-6.474, 5.184, -13.648], [-4.309, 9.238, -13.633], [-2.282, 2.971, -13.539], [3.091, 8.326, -13.54], [-0.179, 7.412, -13.393], [0.831, 4.039, -13.456], [1.951, 6.229, -12.699], [-1.44, 5.247, -12.698], [-3.093, 11.262, -12.573], [-5.153, 7.051, -12.425], [-0.185, 1.998, -12.031], [0.31, 9.759, -11.941], [-1.822, 10.451, -10.467], [-6.459, 6.342, -10.321], [-2.016, 1.996, -10.203], [1.418, 6.3, -10.171], [-1.395, 6.217, -10.222], [-2.13, 8.365, -8.992], [-6.193, 4.182, -8.96], [-2.094, 4.158, -8.866], [2.026, 4.197, -8.829], [2.131, 8.296, -8.765], [-0.054, 8.392, -7.387], [-4.17, 4.217, -7.384], [-4.176, 8.353, -7.439], [0.089, -0.051, -7.384], [-0.035, 4.14, -7.314], [-4.184, 2.121, -5.921], [-4.17, 6.291, -5.925], [-4.158, 10.404, -5.919], [0.01, 2.035, -5.904], [-0.016, 6.278, -5.924], [2.087, 6.262, -4.428], [-2.087, 2.087, -4.428], [-2.087, 6.262, -4.428], [-2.087, 10.436, -4.428], [-6.262, 6.262, -4.428], [2.087, 8.349, -2.952], [-2.087, 4.174, -2.952], [-2.087, 8.349, -2.952], [-6.262, 4.174, -2.952], [2.087, 4.174, -2.952], [-4.174, 8.349, -1.476], [0.0, 0.0, -1.476], [0.0, 4.174, -1.476], [0.0, 8.349, -1.476], [-4.174, 4.174, -1.476], [-4.174, 10.436, 0.0], [0.0, 2.087, 0.0], [0.0, 6.262, 0.0], [-4.174, 2.087, 0.0], [-4.174, 6.262, 0.0], [-2.087, 6.262, 1.476], [-2.087, 10.436, 1.476], [-6.262, 6.262, 1.476], [2.087, 6.262, 1.476], [-2.087, 2.087, 1.476], [-2.087, 8.349, 2.952], [-6.262, 4.174, 2.952], [2.087, 4.174, 2.952], [2.087, 8.349, 2.952], [-2.087, 4.174, 2.952], [0.0, 4.174, 4.428], [0.0, 8.349, 4.428], [-4.174, 4.174, 4.428], [-4.174, 8.349, 4.428], [0.0, 0.0, 4.428], [-0.023, 6.283, 5.91], [-4.15, 2.069, 5.966], [-4.169, 6.255, 5.878], [-4.165, 10.445, 5.919], [-0.062, 2.075, 5.964], [-6.253, 6.174, 7.302], [2.062, 6.227, 7.327], [-2.121, 2.0, 7.525], [-2.12, 6.35, 7.337], [-2.08, 10.361, 7.387], [-6.232, 4.124, 8.853], [-6.128, 8.278, 8.732], [-2.157, 8.372, 8.971], [-2.091, 4.26, 8.949], [2.137, 8.203, 9.176], [0.151, 3.502, 10.211], [-4.285, 4.692, 10.365], [0.151, 0.587, 10.434], [2.619, 5.797, 10.516], [-1.638, 6.413, 10.513], [-1.914, 9.683, 11.24], [0.766, 8.419, 11.505], [-5.225, 7.093, 11.734], [0.476, 5.632, 11.871], [-3.961, 10.845, 12.112], [-4.56, 3.171, 12.43], [-2.6, 7.537, 12.546], [-0.436, 1.46, 13.05], [0.718, 3.665, 13.701], [-3.603, 5.335, 13.699], [-6.709, 4.13, 13.721], [2.654, 7.526, 13.83], [-4.212, 8.865, 13.972], [-2.755, 2.162, 13.94], [-0.55, 6.861, 13.952], [-1.477, 4.45, 15.402], [-5.635, 6.535, 15.304], [1.71, 5.534, 15.705], [-0.403, 1.363, 15.689], [0.85, 8.518, 15.817], [-3.731, 10.913, 15.857], [-4.503, 3.654, 15.858], [-2.664, 7.299, 15.843], [-2.447, 2.409, 17.382], [2.745, 7.655, 17.593], [-6.67, 4.583, 17.368], [-1.47, 9.66, 16.975], [-0.426, 6.505, 17.367], [0.642, 3.406, 17.288], [-4.624, 8.595, 17.375], [-3.566, 5.495, 17.568], [-1.344, 4.434, 19.11], [-0.362, 1.465, 19.333], [-5.721, 6.633, 19.24], [-4.681, 3.264, 19.041], [0.451, 8.731, 18.982], [1.628, 5.439, 19.082], [-3.367, 10.658, 18.958], [-2.437, 7.741, 19.137], [-2.566, 2.39, 20.85], [2.686, 7.6, 20.867], [-6.672, 4.408, 20.859], [-1.453, 9.711, 20.948], [-0.37, 6.609, 20.855], [0.633, 3.521, 21.021], [-4.569, 8.753, 20.86], [-3.515, 5.512, 20.8], [-1.542, 4.536, 22.649], [-0.472, 1.318, 22.518], [-5.545, 6.553, 22.466], [-4.534, 3.552, 22.653], [0.724, 8.63, 22.749], [1.736, 5.642, 22.768], [-3.682, 10.834, 22.778], [-2.529, 7.536, 22.551], [-2.46, 2.437, 24.346], [2.704, 7.699, 24.595], [-6.695, 4.589, 24.339], [-1.481, 9.728, 24.283], [-0.42, 6.558, 24.349], [0.638, 3.447, 24.406], [-4.595, 8.618, 24.368], [-3.543, 5.566, 24.476]]}, "structure_relaxed_in_r2scan": {"lattice_angstrom": [[4.174, 8.349, 0.0], [-8.349, 4.174, 0.0], [0.813, -3.788, 41.552]], "species": ["Au", "Au", "Au", "Au", "Au", "Au", "Au", "Au", "Sc", "Sc", "Sc", "Sc", "Sc", "Sc", "Sc", "Sc", "P", "P", "P", "P", "P", "P", "In", "In", "In", "In", "In", "P", "P", "P", "P", "P", "In", "In", "In", "In", "In", "P", "P", "P", "P", "P", "In", "In", "In", "In", "In", "P", "P", "P", "P", "P", "In", "In", "In", "In", "In", "P", "P", "P", "P", "P", "In", "In", "In", "In", "In", "P", "P", "P", "P", "P", "In", "In", "In", "In", "In", "P", "P", "P", "P", "P", "In", "In", "In", "In", "In", "P", "P", "P", "P", "P", "In", "In", "In", "Sc", "Sc", "Sc", "In", "In", "P", "P", "P", "P", "P", "Sc", "Sc", "Sc", "Sc", "Sc", "Sc", "Sc", "Au", "Au", "Au", "Au", "Au", "Au", "Au", "Au", "Sc", "Sc", "Sc", "Sc", "Sc", "Sc", "Sc", "Sc", "Au", "Au", "Au", "Au", "Au", "Au", "Au", "Au", "Sc", "Sc", "Sc", "Sc", "Sc", "Sc", "Sc", "Sc", "Au", "Au", "Au", "Au", "Au", "Au", "Au", "Au", "Sc", "Sc", "Sc", "Sc", "Sc", "Sc", "Sc", "Sc"], "cartesian_positions_angstrom": [[-3.311, 11.541, -15.599], [-5.47, 7.243, -15.705], [-1.03, 5.195, -15.423], [1.005, 9.232, -15.504], [-0.12, 2.025, -15.584], [1.857, 6.207, -15.424], [-4.519, 4.197, -15.526], [-2.193, 8.255, -15.364], [-3.36, 6.152, -13.979], [-1.125, 10.424, -13.97], [-6.484, 5.198, -13.646], [-4.318, 9.25, -13.65], [-2.26, 2.974, -13.521], [3.089, 8.336, -13.563], [-0.165, 7.438, -13.431], [0.834, 4.058, -13.46], [1.956, 6.245, -12.659], [-1.431, 5.277, -12.669], [-3.094, 11.265, -12.613], [-5.162, 7.062, -12.436], [-0.18, 2.01, -12.042], [0.266, 9.799, -11.916], [-1.857, 10.454, -10.493], [-6.432, 6.334, -10.335], [-2.03, 1.992, -10.227], [1.442, 6.292, -10.146], [-1.365, 6.19, -10.201], [-2.136, 8.362, -8.991], [-6.209, 4.181, -8.946], [-2.1, 4.136, -8.844], [2.026, 4.182, -8.806], [2.135, 8.307, -8.753], [-0.061, 8.397, -7.41], [-4.182, 4.212, -7.385], [-4.169, 8.342, -7.44], [0.087, -0.053, -7.382], [-0.038, 4.129, -7.314], [-4.186, 2.116, -5.905], [-4.171, 6.284, -5.905], [-4.162, 10.399, -5.904], [0.009, 2.031, -5.881], [-0.016, 6.284, -5.916], [2.087, 6.262, -4.428], [-2.087, 2.087, -4.428], [-2.087, 6.262, -4.428], [-2.087, 10.436, -4.428], [-6.262, 6.262, -4.428], [2.087, 8.349, -2.952], [-2.087, 4.174, -2.952], [-2.087, 8.349, -2.952], [-6.262, 4.174, -2.952], [2.087, 4.174, -2.952], [-4.174, 8.349, -1.476], [0.0, 0.0, -1.476], [0.0, 4.174, -1.476], [0.0, 8.349, -1.476], [-4.174, 4.174, -1.476], [-4.174, 10.436, 0.0], [0.0, 2.087, 0.0], [0.0, 6.262, 0.0], [-4.174, 2.087, 0.0], [-4.174, 6.262, 0.0], [-2.087, 6.262, 1.476], [-2.087, 10.436, 1.476], [-6.262, 6.262, 1.476], [2.087, 6.262, 1.476], [-2.087, 2.087, 1.476], [-2.087, 8.349, 2.952], [-6.262, 4.174, 2.952], [2.087, 4.174, 2.952], [2.087, 8.349, 2.952], [-2.087, 4.174, 2.952], [0.0, 4.174, 4.428], [0.0, 8.349, 4.428], [-4.174, 4.174, 4.428], [-4.174, 8.349, 4.428], [0.0, 0.0, 4.428], [-0.023, 6.284, 5.895], [-4.156, 2.074, 5.946], [-4.181, 6.258, 5.862], [-4.17, 10.445, 5.898], [-0.067, 2.078, 5.952], [-6.26, 6.194, 7.325], [2.065, 6.242, 7.345], [-2.133, 1.999, 7.547], [-2.127, 6.352, 7.337], [-2.089, 10.375, 7.4], [-6.278, 4.137, 8.851], [-6.131, 8.297, 8.742], [-2.234, 8.373, 8.958], [-2.127, 4.283, 8.933], [2.109, 8.202, 9.153], [0.107, 3.512, 10.169], [-4.318, 4.691, 10.359], [0.101, 0.618, 10.433], [2.643, 5.798, 10.566], [-1.632, 6.425, 10.5], [-1.88, 9.653, 11.242], [0.767, 8.36, 11.533], [-5.226, 7.076, 11.747], [0.451, 5.6, 11.867], [-3.916, 10.81, 12.163], [-4.509, 3.171, 12.405], [-2.62, 7.499, 12.555], [-0.398, 1.453, 13.064], [0.723, 3.692, 13.726], [-3.577, 5.324, 13.742], [-6.687, 4.106, 13.712], [2.672, 7.529, 13.85], [-4.214, 8.835, 14.016], [-2.725, 2.178, 13.961], [-0.55, 6.815, 13.977], [-1.465, 4.438, 15.406], [-5.634, 6.532, 15.295], [1.722, 5.518, 15.723], [-0.37, 1.389, 15.674], [0.862, 8.503, 15.801], [-3.716, 10.915, 15.865], [-4.528, 3.632, 15.871], [-2.634, 7.301, 15.864], [-2.44, 2.394, 17.387], [2.751, 7.654, 17.63], [-6.68, 4.572, 17.389], [-1.467, 9.648, 17.029], [-0.424, 6.502, 17.395], [0.644, 3.389, 17.311], [-4.612, 8.596, 17.386], [-3.57, 5.481, 17.572], [-1.353, 4.425, 19.111], [-0.366, 1.449, 19.359], [-5.697, 6.625, 19.263], [-4.675, 3.266, 19.011], [0.452, 8.724, 18.979], [1.643, 5.438, 19.034], [-3.364, 10.65, 18.938], [-2.453, 7.71, 19.166], [-2.572, 2.372, 20.838], [2.705, 7.594, 20.873], [-6.677, 4.395, 20.854], [-1.461, 9.718, 20.912], [-0.348, 6.611, 20.839], [0.644, 3.529, 21.0], [-4.574, 8.768, 20.86], [-3.531, 5.505, 20.787], [-1.54, 4.535, 22.599], [-0.439, 1.345, 22.485], [-5.562, 6.55, 22.452], [-4.551, 3.546, 22.628], [0.72, 8.626, 22.719], [1.749, 5.629, 22.798], [-3.676, 10.834, 22.781], [-2.522, 7.544, 22.482], [-2.449, 2.442, 24.284], [2.706, 7.712, 24.544], [-6.699, 4.581, 24.33], [-1.474, 9.733, 24.226], [-0.429, 6.555, 24.284], [0.628, 3.463, 24.364], [-4.573, 8.617, 24.338], [-3.536, 5.569, 24.416]]}}, {"contact_face": "(111)", "contact_strains_percent": [4.7, 0.7], "area_angstrom2": 104.6, "formula": "Au30In48P54Sc36", "electron_barrier_eV": 0.19, "hole_barrier_eV": 1.14, "interface_energy_J_per_m2": -0.26, "rough_electron_barriers_at_the_semiconductors_upper_and_lower_faces_from_the_field_in_its_middle_eV": [0.1, 0.29], "k_mesh": [4, 2, 1], "largest_force_eV_per_angstrom": 0.08, "relaxation_settled": true, "thickest_mixed_layer_angstrom": 3.5, "contact_atoms": 66, "contact_atoms_over_3.6_angstrom_from_the_semiconductors": 31, "structure_from_the_learned_potential": {"lattice_angstrom": [[-8.349, 0.0, 0.0], [-4.174, -12.523, 0.0], [-2.718, 3.147, 37.099]], "species": ["Au", "Au", "Au", "Au", "Au", "Au", "Sc", "Sc", "Sc", "Sc", "Au", "Au", "Au", "P", "Au", "Sc", "Sc", "Sc", "Sc", "Sc", "P", "P", "P", "P", "Au", "P", "In", "Sc", "Sc", "In", "In", "In", "In", "In", "P", "P", "P", "P", "P", "P", "In", "In", "In", "In", "In", "In", "P", "P", "P", "P", "P", "P", "In", "In", "In", "In", "In", "In", "P", "P", "P", "P", "P", "P", "In", "In", "In", "In", "In", "In", "P", "P", "P", "P", "P", "P", "In", "In", "In", "In", "In", "In", "P", "P", "P", "P", "P", "P", "In", "In", "In", "In", "In", "In", "P", "P", "P", "P", "P", "P", "In", "In", "In", "In", "In", "In", "P", "P", "P", "P", "P", "P", "In", "In", "In", "In", "In", "Sc", "Sc", "Sc", "P", "P", "P", "P", "Sc", "Sc", "In", "P", "Au", "Au", "Au", "Au", "P", "Sc", "Sc", "Sc", "Sc", "Sc", "Au", "Au", "Au", "Au", "Au", "Sc", "Sc", "Sc", "Sc", "Sc", "Au", "Au", "Au", "Au", "Au", "Sc", "Sc", "Sc", "Sc", "Sc", "Au", "Au", "Au", "Au", "Au", "Sc", "Sc", "Sc", "Sc", "Sc"], "cartesian_positions_angstrom": [[-11.71, -11.212, -16.288], [-7.12, -8.302, -16.189], [-3.042, -1.438, -16.026], [-2.991, -6.249, -16.024], [-7.361, -3.303, -15.833], [-8.71, -11.272, -15.639], [-4.516, -3.684, -14.955], [-8.513, -5.959, -14.927], [-4.37, -8.706, -14.955], [-0.388, -1.003, -14.912], [-5.828, -1.127, -14.277], [-5.749, -6.257, -14.469], [-10.028, -8.309, -14.201], [-5.33, -11.079, -14.21], [-1.626, -3.68, -14.164], [-10.345, -10.974, -13.478], [-3.153, -0.134, -13.385], [-7.198, -9.138, -13.306], [-7.218, -3.015, -12.887], [-3.129, -6.133, -12.998], [-5.144, -4.495, -12.612], [-4.973, -7.954, -12.528], [-1.266, -1.712, -12.395], [-8.663, -7.063, -12.45], [-4.301, -10.388, -12.033], [-8.373, -10.912, -11.732], [-9.022, -4.62, -11.317], [-6.338, -6.274, -11.039], [-8.321, -0.307, -10.682], [-5.786, -2.159, -10.455], [-2.937, -2.103, -10.283], [-10.526, -10.292, -10.344], [-6.306, -10.372, -10.192], [-2.874, -6.32, -10.131], [-2.038, -4.119, -8.862], [-6.329, 0.015, -8.888], [-6.172, -4.358, -9.05], [-6.32, -8.142, -8.993], [-2.006, -0.072, -8.853], [-10.456, -8.335, -8.759], [-8.3, -8.27, -7.392], [-8.199, -4.164, -7.489], [-4.289, -8.361, -7.41], [-4.238, -4.228, -7.397], [-4.195, 0.01, -7.374], [0.029, -0.021, -7.244], [-8.346, -6.207, -5.912], [-8.334, -2.145, -5.9], [-4.173, -6.296, -5.897], [-4.176, -2.101, -5.937], [-8.342, -10.405, -5.939], [-4.195, -10.415, -5.896], [-6.262, -10.436, -4.428], [-6.262, -6.262, -4.428], [-10.436, -10.436, -4.428], [-2.087, -6.262, -4.428], [-2.087, -2.087, -4.428], [-6.262, -2.087, -4.428], [-6.262, -8.349, -2.952], [-6.262, -4.174, -2.952], [-10.436, -8.349, -2.952], [-2.087, -4.174, -2.952], [-6.262, -12.524, -2.952], [-10.436, -12.524, -2.952], [0.0, 0.0, -1.476], [-4.174, -8.349, -1.476], [-4.174, 0.0, -1.476], [-8.349, -8.349, -1.476], [-8.349, -4.174, -1.476], [-4.174, -4.174, -1.476], [-4.174, -10.436, 0.0], [-4.174, -6.262, 0.0], [-8.349, -10.436, 0.0], [-8.349, -6.262, 0.0], [-8.349, -2.087, 0.0], [-4.174, -2.087, 0.0], [-6.262, -2.087, 1.476], [-10.436, -10.436, 1.476], [-2.087, -2.087, 1.476], [-6.262, -10.436, 1.476], [-6.262, -6.262, 1.476], [-2.087, -6.262, 1.476], [-10.436, -12.524, 2.952], [-10.436, -8.349, 2.952], [-6.262, -12.524, 2.952], [-6.262, -8.349, 2.952], [-6.262, -4.174, 2.952], [-2.087, -4.174, 2.952], [-4.174, -4.174, 4.428], [-4.174, 0.0, 4.428], [-8.349, -4.174, 4.428], [0.0, 0.0, 4.428], [-4.174, -8.349, 4.428], [-8.349, -8.349, 4.428], [-4.145, -2.069, 5.942], [-8.365, -10.455, 5.929], [-8.356, -2.086, 5.969], [-4.197, -10.447, 5.894], [-4.162, -6.27, 5.87], [-8.363, -6.244, 5.917], [-2.127, -6.177, 7.372], [-2.092, -2.096, 7.484], [-6.233, -6.25, 7.32], [-6.23, -2.04, 7.418], [-10.484, -10.473, 7.362], [-6.259, -10.394, 7.367], [-5.867, -4.188, 8.819], [-10.333, -8.331, 8.75], [-6.551, 0.008, 8.948], [-6.201, -8.296, 8.838], [-6.32, -12.424, 9.033], [-2.285, -4.2, 9.055], [-8.216, -4.454, 9.514], [-8.567, -11.88, 10.218], [-3.991, -8.475, 10.222], [-8.314, -8.77, 10.277], [-4.498, -11.254, 10.818], [-2.012, -1.359, 11.222], [-6.716, -0.825, 11.536], [-5.818, -4.25, 11.502], [-8.092, -6.382, 11.491], [-8.265, -2.856, 11.643], [-4.426, -1.999, 11.708], [-4.039, -6.167, 11.707], [-1.803, -4.881, 11.911], [-6.031, -7.7, 12.275], [-9.833, -10.342, 12.528], [-6.12, -12.322, 13.268], [-7.219, -10.002, 13.415], [-3.087, -8.027, 13.318], [-3.317, -3.22, 13.639], [-7.315, -5.266, 13.73], [-6.897, -0.473, 14.03], [-4.311, -0.562, 14.05], [-8.682, -7.738, 14.198], [-8.702, -2.486, 14.171], [-4.227, -10.758, 14.031], [-4.404, -5.653, 14.418], [-9.905, -5.148, 15.108], [-5.578, -8.289, 15.098], [-5.787, -3.14, 15.372], [-9.87, -10.701, 15.534], [-1.716, -0.499, 15.781], [-7.16, -10.461, 16.214], [-2.939, -8.114, 16.047], [-7.206, -5.493, 16.351], [-3.034, -2.942, 16.401], [-7.17, -0.531, 16.531], [-8.573, -7.979, 17.305], [-4.412, -5.49, 17.377], [-8.518, -3.07, 17.009], [-4.365, -0.415, 17.17], [-4.368, -10.483, 16.989], [-1.678, -0.386, 18.42], [-9.925, -10.478, 18.244], [-5.807, -8.018, 18.041], [-9.97, -5.528, 18.056], [-5.769, -3.081, 18.225], [-7.232, -10.386, 19.234], [-2.994, -8.004, 18.693], [-7.162, -5.656, 19.248], [-3.09, -3.186, 19.285], [-7.303, -0.254, 19.341], [-8.523, -2.938, 19.904], [-4.455, -0.578, 20.119], [-4.385, -10.334, 20.094], [-8.864, -7.922, 20.327], [-4.291, -5.72, 20.24]]}, "structure_relaxed_in_r2scan": {"lattice_angstrom": [[-8.349, 0.0, 0.0], [-4.174, -12.523, 0.0], [-2.716, 3.1, 37.06]], "species": ["Au", "Au", "Au", "Au", "Au", "Au", "Sc", "Sc", "Sc", "Sc", "Au", "Au", "Au", "P", "Au", "Sc", "Sc", "Sc", "Sc", "Sc", "P", "P", "P", "P", "Au", "P", "In", "Sc", "Sc", "In", "In", "In", "In", "In", "P", "P", "P", "P", "P", "P", "In", "In", "In", "In", "In", "In", "P", "P", "P", "P", "P", "P", "In", "In", "In", "In", "In", "In", "P", "P", "P", "P", "P", "P", "In", "In", "In", "In", "In", "In", "P", "P", "P", "P", "P", "P", "In", "In", "In", "In", "In", "In", "P", "P", "P", "P", "P", "P", "In", "In", "In", "In", "In", "In", "P", "P", "P", "P", "P", "P", "In", "In", "In", "In", "In", "In", "P", "P", "P", "P", "P", "P", "In", "In", "In", "In", "In", "Sc", "Sc", "Sc", "P", "P", "P", "P", "Sc", "Sc", "In", "P", "Au", "Au", "Au", "Au", "P", "Sc", "Sc", "Sc", "Sc", "Sc", "Au", "Au", "Au", "Au", "Au", "Sc", "Sc", "Sc", "Sc", "Sc", "Au", "Au", "Au", "Au", "Au", "Sc", "Sc", "Sc", "Sc", "Sc", "Au", "Au", "Au", "Au", "Au", "Sc", "Sc", "Sc", "Sc", "Sc"], "cartesian_positions_angstrom": [[-11.693, -11.211, -16.291], [-7.146, -8.236, -16.166], [-3.081, -1.432, -15.996], [-2.964, -6.174, -15.965], [-7.369, -3.248, -15.89], [-8.707, -11.249, -15.619], [-4.503, -3.684, -14.928], [-8.488, -5.906, -14.848], [-4.352, -8.681, -14.959], [-0.392, -0.962, -14.924], [-5.787, -1.085, -14.314], [-5.725, -6.288, -14.469], [-10.01, -8.312, -14.22], [-5.312, -11.033, -14.2], [-1.623, -3.627, -14.128], [-10.323, -10.955, -13.455], [-3.124, -0.099, -13.386], [-7.193, -9.149, -13.307], [-7.214, -2.968, -12.953], [-3.133, -6.166, -12.995], [-5.228, -4.542, -12.633], [-5.014, -7.959, -12.497], [-1.24, -1.676, -12.422], [-8.719, -7.082, -12.385], [-4.29, -10.399, -12.021], [-8.388, -10.922, -11.715], [-9.027, -4.565, -11.389], [-6.427, -6.281, -11.063], [-8.332, -0.283, -10.652], [-5.846, -2.183, -10.457], [-2.971, -2.084, -10.331], [-10.52, -10.312, -10.341], [-6.313, -10.387, -10.208], [-2.815, -6.389, -10.151], [-2.004, -4.134, -8.929], [-6.337, 0.01, -8.866], [-6.173, -4.373, -9.028], [-6.336, -8.159, -8.992], [-2.021, -0.084, -8.84], [-10.466, -8.372, -8.733], [-8.296, -8.281, -7.384], [-8.203, -4.178, -7.494], [-4.313, -8.37, -7.416], [-4.215, -4.243, -7.426], [-4.196, 0.002, -7.377], [0.017, -0.032, -7.245], [-8.349, -6.211, -5.9], [-8.335, -2.156, -5.889], [-4.168, -6.298, -5.896], [-4.173, -2.12, -5.938], [-8.342, -10.414, -5.925], [-4.195, -10.421, -5.887], [-6.262, -10.436, -4.428], [-6.262, -6.262, -4.428], [-10.436, -10.436, -4.428], [-2.087, -6.262, -4.428], [-2.087, -2.087, -4.428], [-6.262, -2.087, -4.428], [-6.262, -8.349, -2.952], [-6.262, -4.174, -2.952], [-10.436, -8.349, -2.952], [-2.087, -4.174, -2.952], [-6.262, -12.524, -2.952], [-10.436, -12.524, -2.952], [0.0, 0.0, -1.476], [-4.174, -8.349, -1.476], [-4.174, 0.0, -1.476], [-8.349, -8.349, -1.476], [-8.349, -4.174, -1.476], [-4.174, -4.174, -1.476], [-4.174, -10.436, 0.0], [-4.174, -6.262, 0.0], [-8.349, -10.436, 0.0], [-8.349, -6.262, 0.0], [-8.349, -2.087, 0.0], [-4.174, -2.087, 0.0], [-6.262, -2.087, 1.476], [-10.436, -10.436, 1.476], [-2.087, -2.087, 1.476], [-6.262, -10.436, 1.476], [-6.262, -6.262, 1.476], [-2.087, -6.262, 1.476], [-10.436, -12.524, 2.952], [-10.436, -8.349, 2.952], [-6.262, -12.524, 2.952], [-6.262, -8.349, 2.952], [-6.262, -4.174, 2.952], [-2.087, -4.174, 2.952], [-4.174, -4.174, 4.428], [-4.174, 0.0, 4.428], [-8.349, -4.174, 4.428], [0.0, 0.0, 4.428], [-4.174, -8.349, 4.428], [-8.349, -8.349, 4.428], [-4.156, -2.071, 5.928], [-8.348, -10.448, 5.923], [-8.371, -2.087, 5.954], [-4.188, -10.442, 5.896], [-4.169, -6.269, 5.869], [-8.367, -6.242, 5.912], [-2.132, -6.183, 7.389], [-2.109, -2.103, 7.492], [-6.239, -6.254, 7.343], [-6.246, -2.048, 7.417], [-10.463, -10.476, 7.378], [-6.251, -10.38, 7.399], [-5.866, -4.184, 8.812], [-10.324, -8.334, 8.766], [-6.549, 0.01, 8.923], [-6.215, -8.29, 8.869], [-6.324, -12.426, 9.023], [-2.312, -4.198, 9.056], [-8.232, -4.391, 9.496], [-8.56, -11.94, 10.255], [-3.984, -8.496, 10.249], [-8.329, -8.721, 10.347], [-4.466, -11.286, 10.76], [-1.998, -1.382, 11.231], [-6.69, -0.803, 11.55], [-5.807, -4.261, 11.504], [-8.017, -6.307, 11.487], [-8.244, -2.828, 11.641], [-4.414, -2.005, 11.707], [-4.014, -6.174, 11.726], [-1.774, -4.91, 11.976], [-6.012, -7.702, 12.26], [-9.845, -10.333, 12.469], [-6.132, -12.269, 13.228], [-7.251, -9.992, 13.44], [-3.091, -8.058, 13.317], [-3.366, -3.247, 13.603], [-7.263, -5.279, 13.749], [-6.888, -0.456, 14.041], [-4.292, -0.555, 14.03], [-8.694, -7.705, 14.124], [-8.618, -2.55, 14.193], [-4.239, -10.738, 14.011], [-4.404, -5.65, 14.435], [-9.889, -5.116, 15.043], [-5.566, -8.308, 15.059], [-5.801, -3.121, 15.363], [-9.882, -10.782, 15.509], [-1.727, -0.502, 15.705], [-7.179, -10.445, 16.219], [-2.931, -8.15, 16.035], [-7.213, -5.476, 16.367], [-3.041, -2.967, 16.38], [-7.18, -0.541, 16.545], [-8.588, -7.954, 17.321], [-4.428, -5.493, 17.37], [-8.521, -3.089, 16.988], [-4.331, -0.42, 17.153], [-4.372, -10.478, 17.004], [-1.676, -0.435, 18.357], [-9.928, -10.484, 18.232], [-5.82, -8.01, 18.007], [-9.993, -5.524, 18.052], [-5.774, -3.071, 18.224], [-7.236, -10.415, 19.193], [-3.016, -8.01, 18.66], [-7.167, -5.688, 19.224], [-3.115, -3.172, 19.301], [-7.31, -0.318, 19.36], [-8.541, -2.943, 19.885], [-4.446, -0.58, 20.102], [-4.371, -10.355, 20.04], [-8.864, -7.916, 20.318], [-4.275, -5.733, 20.206]]}}, {"contact_face": "(110)", "contact_strains_percent": [6.8, 0.7], "area_angstrom2": 104.6, "formula": "Au34In48P54Sc39", "electron_barrier_eV": 0.25, "hole_barrier_eV": 1.09, "interface_energy_J_per_m2": -0.19, "rough_electron_barriers_at_the_semiconductors_upper_and_lower_faces_from_the_field_in_its_middle_eV": [0.17, 0.32], "k_mesh": [4, 2, 1], "largest_force_eV_per_angstrom": 0.062, "relaxation_settled": true, "thickest_mixed_layer_angstrom": 2.8, "contact_atoms": 73, "contact_atoms_over_3.6_angstrom_from_the_semiconductors": 37, "structure_from_the_learned_potential": {"lattice_angstrom": [[8.349, 0.0, 0.0], [0.0, 12.523, 0.0], [-3.9, 0.155, 38.665]], "species": ["Au", "Au", "Au", "Sc", "Sc", "Sc", "Au", "Au", "Sc", "Sc", "Sc", "Au", "P", "P", "Au", "Au", "Au", "Au", "Au", "Sc", "Sc", "Sc", "Sc", "Sc", "Sc", "P", "P", "P", "P", "Sc", "In", "In", "In", "In", "In", "In", "P", "P", "P", "P", "P", "P", "In", "In", "In", "In", "In", "In", "P", "P", "P", "P", "P", "P", "In", "In", "In", "In", "In", "In", "P", "P", "P", "P", "P", "P", "In", "In", "In", "In", "In", "In", "P", "P", "P", "P", "P", "P", "In", "In", "In", "In", "In", "In", "P", "P", "P", "P", "P", "P", "In", "In", "In", "In", "In", "In", "P", "P", "P", "P", "P", "P", "In", "In", "In", "In", "In", "In", "P", "P", "P", "P", "P", "P", "In", "In", "In", "In", "In", "In", "Sc", "P", "Sc", "P", "P", "Au", "P", "Sc", "Sc", "Sc", "Sc", "Sc", "Au", "Au", "Au", "Au", "Sc", "P", "P", "Au", "Au", "Au", "Sc", "Au", "Sc", "Au", "Sc", "Sc", "Sc", "Au", "Sc", "Sc", "Au", "Sc", "Au", "Sc", "Au", "Sc", "Au", "Sc", "Au", "Sc", "Au", "Sc", "Au", "Sc", "Au", "Sc", "Au", "Sc", "Au", "Sc", "Au", "Sc", "Au"], "cartesian_positions_angstrom": [[7.547, 10.135, -16.085], [2.202, 1.462, -15.878], [2.364, 7.72, -16.314], [4.96, 8.864, -16.028], [2.06, 4.729, -16.025], [4.862, 2.63, -15.817], [7.776, 3.285, -15.834], [4.848, 5.765, -15.876], [2.23, 11.026, -15.698], [7.742, 0.47, -15.732], [7.807, 7.067, -15.561], [5.01, 12.053, -15.482], [1.212, 0.121, -13.797], [0.609, 5.411, -13.871], [6.236, 1.528, -13.669], [0.952, 9.06, -14.144], [3.723, 9.66, -13.71], [5.742, 7.546, -13.622], [3.666, 3.845, -13.65], [2.862, 6.866, -13.604], [1.041, 2.78, -13.415], [6.49, 4.631, -13.296], [6.434, 10.453, -13.432], [3.689, 0.568, -13.062], [-0.131, 7.53, -12.241], [4.468, 5.733, -11.941], [7.467, 2.597, -11.802], [4.31, 10.97, -11.666], [8.344, 10.206, -11.657], [0.255, 0.319, -11.243], [2.671, 2.328, -10.707], [2.048, 6.235, -10.575], [6.61, 5.992, -10.312], [5.507, 2.129, -10.216], [2.252, 10.345, -10.24], [6.248, 10.32, -10.09], [1.959, 0.122, -9.056], [2.125, 4.193, -8.99], [6.345, 0.031, -8.874], [6.248, 8.159, -8.825], [2.161, 8.255, -8.854], [6.202, 4.096, -8.696], [4.133, 12.567, -7.474], [4.089, 4.247, -7.343], [4.188, 8.344, -7.326], [0.029, 12.531, -7.324], [0.051, 4.115, -7.437], [0.032, 8.302, -7.398], [4.153, 2.093, -5.936], [4.164, 6.29, -5.853], [4.167, 10.491, -5.947], [0.021, 2.086, -5.886], [0.018, 6.214, -5.927], [0.009, 10.402, -5.923], [6.262, 10.436, -4.428], [6.262, 2.087, -4.428], [6.262, 6.262, -4.428], [2.087, 10.436, -4.428], [2.087, 2.087, -4.428], [2.087, 6.262, -4.428], [6.262, 0.0, -2.952], [6.262, 4.174, -2.952], [6.262, 8.349, -2.952], [2.087, 0.0, -2.952], [2.087, 4.174, -2.952], [2.087, 8.349, -2.952], [0.0, 8.349, -1.476], [0.0, 12.524, -1.476], [0.0, 4.174, -1.476], [4.174, 8.349, -1.476], [4.174, 12.524, -1.476], [4.174, 4.174, -1.476], [0.0, 10.436, 0.0], [0.0, 2.087, 0.0], [0.0, 6.262, 0.0], [4.174, 10.436, 0.0], [4.174, 2.087, 0.0], [4.174, 6.262, 0.0], [2.087, 6.262, 1.476], [2.087, 10.436, 1.476], [2.087, 2.087, 1.476], [6.262, 6.262, 1.476], [6.262, 10.436, 1.476], [6.262, 2.087, 1.476], [2.087, 8.349, 2.952], [2.087, 0.0, 2.952], [2.087, 4.174, 2.952], [6.262, 8.349, 2.952], [6.262, 0.0, 2.952], [6.262, 4.174, 2.952], [4.174, 4.174, 4.428], [4.174, 8.349, 4.428], [4.174, 12.524, 4.428], [0.0, 4.174, 4.428], [0.0, 8.349, 4.428], [0.0, 0.0, 4.428], [4.15, 6.262, 5.866], [4.25, 10.46, 5.972], [4.18, 2.058, 5.914], [-0.09, 6.283, 5.893], [0.003, 10.442, 5.96], [0.048, 2.067, 5.885], [6.306, 2.058, 7.311], [6.174, 6.298, 7.4], [6.326, 10.443, 7.555], [2.1, 2.055, 7.397], [2.042, 6.256, 7.258], [2.125, 10.487, 7.384], [1.989, 4.204, 8.737], [6.298, 4.135, 8.758], [2.059, 8.328, 8.784], [5.926, 8.332, 8.975], [6.501, 0.136, 8.99], [2.013, 12.481, 9.07], [8.21, 7.78, 9.946], [4.134, 4.278, 10.062], [4.315, 0.385, 10.175], [8.3, 3.899, 10.343], [8.316, 0.988, 10.847], [2.795, 7.788, 11.183], [1.994, 11.035, 11.356], [8.084, 9.934, 11.56], [5.791, 8.653, 11.666], [4.81, 6.121, 11.665], [3.461, 2.401, 11.684], [0.742, 6.029, 11.817], [4.674, 11.096, 12.122], [1.241, 3.034, 13.072], [6.791, 5.223, 13.23], [7.018, 11.508, 13.261], [0.531, 8.448, 13.528], [4.128, 0.723, 13.49], [3.256, 9.5, 13.446], [1.247, 12.754, 13.47], [6.844, 1.96, 13.664], [4.312, 3.723, 13.697], [3.578, 6.733, 13.888], [6.399, 7.618, 14.132], [1.04, 5.6, 14.203], [5.357, 5.565, 15.838], [2.482, 1.706, 15.762], [7.96, 3.962, 15.88], [2.431, 11.231, 15.586], [8.087, 10.361, 15.795], [5.291, 9.246, 15.728], [5.314, 12.21, 15.903], [8.085, 0.813, 15.818], [5.415, 2.723, 15.976], [2.604, 4.503, 15.946], [2.36, 8.472, 15.947], [8.1, 6.916, 16.206], [0.948, 2.68, 18.237], [3.756, 3.599, 18.392], [1.101, 9.181, 18.291], [3.835, 10.292, 18.047], [6.496, 4.801, 18.312], [1.22, 5.472, 18.202], [3.801, 0.698, 18.14], [6.631, 1.384, 18.256], [6.646, 11.111, 18.152], [1.091, 12.126, 18.024], [3.76, 6.974, 17.949], [6.528, 8.227, 18.181], [8.085, 0.598, 20.588], [2.415, 1.768, 20.546], [8.119, 6.897, 20.235], [2.537, 7.807, 20.514], [5.366, 2.621, 20.513], [8.204, 4.036, 20.501], [2.39, 11.302, 20.454], [5.274, 12.123, 20.566], [5.1, 9.13, 20.443], [7.845, 10.186, 20.528], [2.655, 4.904, 20.659], [5.149, 6.267, 20.413]]}, "structure_relaxed_in_r2scan": {"lattice_angstrom": [[8.349, 0.0, 0.0], [0.0, 12.523, 0.0], [-3.885, 0.147, 38.621]], "species": ["Au", "Au", "Au", "Sc", "Sc", "Sc", "Au", "Au", "Sc", "Sc", "Sc", "Au", "P", "P", "Au", "Au", "Au", "Au", "Au", "Sc", "Sc", "Sc", "Sc", "Sc", "Sc", "P", "P", "P", "P", "Sc", "In", "In", "In", "In", "In", "In", "P", "P", "P", "P", "P", "P", "In", "In", "In", "In", "In", "In", "P", "P", "P", "P", "P", "P", "In", "In", "In", "In", "In", "In", "P", "P", "P", "P", "P", "P", "In", "In", "In", "In", "In", "In", "P", "P", "P", "P", "P", "P", "In", "In", "In", "In", "In", "In", "P", "P", "P", "P", "P", "P", "In", "In", "In", "In", "In", "In", "P", "P", "P", "P", "P", "P", "In", "In", "In", "In", "In", "In", "P", "P", "P", "P", "P", "P", "In", "In", "In", "In", "In", "In", "Sc", "P", "Sc", "P", "P", "Au", "P", "Sc", "Sc", "Sc", "Sc", "Sc", "Au", "Au", "Au", "Au", "Sc", "P", "P", "Au", "Au", "Au", "Sc", "Au", "Sc", "Au", "Sc", "Sc", "Sc", "Au", "Sc", "Sc", "Au", "Sc", "Au", "Sc", "Au", "Sc", "Au", "Sc", "Au", "Sc", "Au", "Sc", "Au", "Sc", "Au", "Sc", "Au", "Sc", "Au", "Sc", "Au", "Sc", "Au"], "cartesian_positions_angstrom": [[7.546, 10.14, -16.054], [2.281, 1.395, -15.886], [2.359, 7.779, -16.294], [4.959, 8.871, -16.022], [2.05, 4.745, -16.01], [4.851, 2.643, -15.828], [7.747, 3.309, -15.816], [4.811, 5.814, -15.909], [2.244, 11.017, -15.696], [7.772, 0.496, -15.686], [7.805, 7.123, -15.556], [5.057, 12.075, -15.493], [1.246, 0.124, -13.787], [0.605, 5.44, -13.845], [6.249, 1.543, -13.64], [0.953, 9.103, -14.082], [3.704, 9.618, -13.702], [5.75, 7.52, -13.622], [3.661, 3.898, -13.653], [2.846, 6.874, -13.598], [1.069, 2.782, -13.463], [6.527, 4.634, -13.272], [6.391, 10.441, -13.432], [3.724, 0.604, -13.055], [-0.16, 7.514, -12.224], [4.521, 5.763, -11.992], [7.516, 2.596, -11.796], [4.281, 10.955, -11.681], [8.312, 10.196, -11.675], [0.242, 0.317, -11.288], [2.654, 2.311, -10.691], [2.086, 6.273, -10.612], [6.618, 5.954, -10.305], [5.515, 2.095, -10.26], [2.226, 10.333, -10.249], [6.214, 10.31, -10.096], [1.969, 0.115, -9.047], [2.129, 4.213, -9.004], [6.318, 0.013, -8.87], [6.24, 8.15, -8.819], [2.154, 8.257, -8.835], [6.2, 4.055, -8.698], [4.123, 12.555, -7.465], [4.09, 4.246, -7.356], [4.189, 8.342, -7.322], [0.022, 12.536, -7.347], [0.059, 4.106, -7.454], [0.021, 8.311, -7.398], [4.149, 2.094, -5.93], [4.163, 6.28, -5.846], [4.167, 10.483, -5.929], [0.019, 2.087, -5.885], [0.015, 6.209, -5.927], [0.005, 10.412, -5.919], [6.262, 10.436, -4.428], [6.262, 2.087, -4.428], [6.262, 6.262, -4.428], [2.087, 10.436, -4.428], [2.087, 2.087, -4.428], [2.087, 6.262, -4.428], [6.262, 0.0, -2.952], [6.262, 4.174, -2.952], [6.262, 8.349, -2.952], [2.087, 0.0, -2.952], [2.087, 4.174, -2.952], [2.087, 8.349, -2.952], [0.0, 8.349, -1.476], [0.0, 12.524, -1.476], [0.0, 4.174, -1.476], [4.174, 8.349, -1.476], [4.174, 12.524, -1.476], [4.174, 4.174, -1.476], [0.0, 10.436, 0.0], [0.0, 2.087, 0.0], [0.0, 6.262, 0.0], [4.174, 10.436, 0.0], [4.174, 2.087, 0.0], [4.174, 6.262, 0.0], [2.087, 6.262, 1.476], [2.087, 10.436, 1.476], [2.087, 2.087, 1.476], [6.262, 6.262, 1.476], [6.262, 10.436, 1.476], [6.262, 2.087, 1.476], [2.087, 8.349, 2.952], [2.087, 0.0, 2.952], [2.087, 4.174, 2.952], [6.262, 8.349, 2.952], [6.262, 0.0, 2.952], [6.262, 4.174, 2.952], [4.174, 4.174, 4.428], [4.174, 8.349, 4.428], [4.174, 12.524, 4.428], [0.0, 4.174, 4.428], [0.0, 8.349, 4.428], [0.0, 0.0, 4.428], [4.155, 6.258, 5.862], [4.249, 10.462, 5.962], [4.178, 2.064, 5.91], [-0.096, 6.282, 5.889], [-0.003, 10.444, 5.956], [0.056, 2.07, 5.883], [6.309, 2.046, 7.31], [6.171, 6.311, 7.414], [6.318, 10.439, 7.57], [2.105, 2.048, 7.413], [2.041, 6.256, 7.254], [2.124, 10.49, 7.39], [1.983, 4.213, 8.732], [6.316, 4.133, 8.743], [2.072, 8.319, 8.771], [5.9, 8.328, 8.989], [6.517, 0.135, 8.992], [2.011, 12.486, 9.074], [8.215, 7.834, 9.941], [4.147, 4.268, 10.032], [4.32, 0.385, 10.168], [8.304, 3.923, 10.359], [8.345, 0.99, 10.853], [2.797, 7.781, 11.167], [1.994, 11.039, 11.424], [8.061, 9.946, 11.572], [5.804, 8.632, 11.724], [4.801, 6.109, 11.648], [3.458, 2.413, 11.672], [0.712, 6.072, 11.845], [4.674, 11.119, 12.109], [1.213, 2.996, 13.066], [6.765, 5.155, 13.235], [6.991, 11.518, 13.295], [0.491, 8.472, 13.55], [4.085, 0.744, 13.48], [3.335, 9.46, 13.416], [1.214, 12.742, 13.519], [6.857, 1.949, 13.718], [4.329, 3.723, 13.666], [3.568, 6.717, 13.86], [6.386, 7.531, 14.182], [1.038, 5.539, 14.203], [5.345, 5.555, 15.848], [2.47, 1.73, 15.79], [7.966, 3.96, 15.891], [2.455, 11.215, 15.554], [8.107, 10.405, 15.757], [5.302, 9.255, 15.68], [5.323, 12.271, 15.897], [8.082, 0.832, 15.876], [5.396, 2.732, 15.981], [2.611, 4.524, 15.967], [2.349, 8.456, 15.905], [8.119, 6.89, 16.218], [0.95, 2.679, 18.291], [3.766, 3.558, 18.397], [1.106, 9.19, 18.243], [3.86, 10.254, 18.014], [6.516, 4.786, 18.303], [1.229, 5.458, 18.21], [3.801, 0.676, 18.135], [6.587, 1.355, 18.258], [6.66, 11.104, 18.128], [1.134, 12.072, 17.97], [3.771, 6.987, 17.944], [6.515, 8.22, 18.16], [8.079, 0.56, 20.531], [2.44, 1.67, 20.553], [8.122, 6.939, 20.212], [2.545, 7.796, 20.489], [5.416, 2.63, 20.524], [8.19, 4.122, 20.494], [2.375, 11.291, 20.458], [5.214, 12.147, 20.534], [5.091, 9.149, 20.416], [7.832, 10.149, 20.5], [2.673, 4.925, 20.651], [5.178, 6.304, 20.392]]}}], "notes_on_the_results": {"notes": ["in cells 1, 2 and 3 the two interfaces together are rich in the semiconductor's anions, as the search could choose among a face's endings and add atoms; a real contact with fewer to draw on could have another barrier", "at electron barriers under 0.09 eV the Fermi level is inside r²SCAN's own conduction band, whose electrons may hold the barrier up", "in all of its cells the two crystals have mixed, so the interface isn't abrupt: the barrier there is that of the mixed layer found, and not of the contact's own crystal and face, and the interface energy includes the heat of that reaction, as far as this thin cell and short search let it go", "the search could add or remove atoms at the chemical potentials given, as if from a reservoir, and the interface energy includes what that gained; had the two crystals been their only source, with pure elements left over, the same cells would give 0.43 J/m², or less if those elements reacted in turn"]}, "run_times": ["structure search with the learned potential PET-MAD, 3 runs (160 to 175 atoms): 493 to 832 s each on 16 vCPUs (AMD EPYC, Intel Xeon).", "r²SCAN relaxation in our DFT code, 3 runs (160 to 175 atoms): 207 to 273 s each on 16 vCPUs (AMD EPYC).", "r²SCAN single point in our DFT code (160 atoms): 859 s on 60 vCPUs (AMD EPYC).", "r²SCAN single point in our DFT code (168 atoms): 350 s on 16 vCPUs (AMD EPYC).", "r²SCAN single point in our DFT code (175 atoms): 196 s on 60 vCPUs (AMD EPYC)."]}